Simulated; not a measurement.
{"formula": "Ba4Sn3O10", "space_group": "Cmce", "property": "elastic stiffness", "method": {"name": "r²SCAN, from the stresses under strains of about 1% with the atoms relaxed, at 0 K", "program": "dft", "known_error": "In our tests of r²SCAN on semiconductors and insulators without moments, the bulk modulus was typically 6% from the measured one (167 crystals), and the shear modulus 4%, mostly too high (57)."}, "notes": ["The constants are the independent ones, in Voigt's notation, with x along a and y in the plane of a and b.", "The first three moduli are a polycrystal's, as Hill's means of Reuss's and Voigt's bounds, and they give the sound speeds and the Debye temperature. The hydrostatic bulk modulus is a single crystal's, in the limit of zero pressure. The minimum conductivity is Cahill's estimate of what vibrations alone would carry in the same solid fully disordered, at high temperature, and isn't the crystal's.", "An elastically stable crystal can still have unstable vibrations.", "The values leave out spin–orbit coupling.", "The remaining notes are on the crystal's structure and ground state.", "The gap in r²SCAN is typically 20 to 30% too narrow, by our tests."], "caution": "The crystal's structure or ground state is in some doubt; see the notes after the results.", "values": {"bulk_modulus_GPa": 89.5, "shear_modulus_GPa": 38.2, "young_modulus_GPa": 100, "poisson_ratio": 0.31, "elastically_stable": true, "elastic_constants_GPa": {"C11": 154, "C12": 68.7, "C13": 53.5, "C22": 174, "C23": 68.6, "C33": 114, "C44": 50.8, "C55": 33.0, "C66": 28.9}, "density_g_per_cm3": 6.37, "hydrostatic_bulk_modulus_GPa": 87.4, "bulk_modulus_bounds_GPa": [87.4, 91.5], "shear_modulus_bounds_GPa": [37.2, 39.3], "universal_anisotropy_index": 0.33, "bulk_over_shear_modulus": 2.34, "young_moduli_along_x_y_z_GPa": [119, 122, 81.8], "linear_compressibilities_along_x_y_z_per_TPa": [3.54, 2.05, 5.86], "longitudinal_sound_speed_km_per_s": 4.7, "transverse_sound_speed_km_per_s": 2.45, "mean_sound_speed_km_per_s": 2.74, "debye_temperature_K": 322, "minimum_lattice_thermal_conductivity_W_per_m_K": 0.83}, "structure": {"cell": {"a": 5.983, "b": 13.424, "c": 13.841}, "sites": [["Ba", "8f", 0, 0.032, 0.3573], ["Ba", "8f", 0, 0.2357, 0.114], ["Sn", "4a", 0, 0, 0], ["Sn", "8f", 0, 0.1353, 0.8452], ["O", "8e", 0.25, 0.3858, 0.25], ["O", "8f", 0, 0.0315, 0.1456], ["O", "8f", 0, 0.2181, 0.3362], ["O", "16g", 0.2271, 0.1116, 0.9622]], "relaxed_in": "r²SCAN", "starting_structure": "a calculated one from the Materials Project"}, "ground_state": {"method": "r²SCAN", "program": "dft", "energy_above_hull_meV_per_atom": 80, "magnetic_order": "none"}, "notes_on_the_results": {"notes": ["The remaining notes are on the crystal's structure and ground state.", "The crystal lies 80 meV per atom above another structure of this formula, one from the Materials Project in space group I4/mmm."]}, "run_times": {"this_property": ["r²SCAN relaxation in a fixed cell for the elastic constants, 7 runs (34 atoms, 48 k-points): from 40 s (1 step) to 2.9 min (5 steps) on 4 vCPUs, summing to 16 min."]}}